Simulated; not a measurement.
{"formula": "HfZrCoCu", "space_group": "F-43m", "property": "relaxed structure and formation energy", "method": {"name": "r²SCAN", "program": "dft", "known_error": "On magnetic metals in our tests, it missed measured formation enthalpies by 0.08 eV per atom and volumes by 2% on average. Its competing phases and elements may have used any of our builds. Put on one zero, their energies agreed within 0.13 meV per atom in nine of ten, but about one magnetic run in fifty ended in another state."}, "notes": ["A learned potential took the relaxation's first steps, and DFT finished it. No distortion of lower symmetry was looked for, except any that an order of spins or orbitals brings, so the crystal may be unstable against one.", "The values with spin–orbit coupling rest on a further run, with no atom moved and the spins started along c. All the others leave it out.", "The hull is built from a list of measured and predicted phases of these elements, in the same method. Most of those were relaxed by a learned potential and then loosely by DFT, which in a few left the potential's cell as it was.", "In our tests the cohesive energies of 22 transition metals missed by 0.4 eV per atom on average, and a compound carries its elements' errors in proportion.", "The states at the Fermi level are averaged over about 0.1 eV.", "Our list of phases has no other structure of this formula, so none was compared.", "r²SCAN puts the magnetic metals Cr, Fe and Co too low in energy beside many of their compounds, so one that has been made can seem unstable, most of all where that element is among its competing phases. In our tests, the formation energies of CoSb, Co₂P, Zr₂Co, HfCo₂, FeGe, FeSi and Cr₃Si lay about 0.1 to 0.2 eV per atom above measured ones, but those of Pt's alloys with Cr or Fe (CrPt₃, FePt, FePt₃ and Fe₃Pt) lay about as far below.", "r²SCAN can give a metal moments that are too large, or that the real one lacks, and can choose the wrong order."], "values": {"formation_energy_eV_per_atom": -0.216, "energy_above_hull_meV_per_atom": 72, "cohesive_energy_eV_per_atom": 5.38, "band_gap_eV": 0.0, "states_at_fermi_level_per_eV_per_atom": 0.6, "unenhanced_sommerfeld_coefficient_mJ_per_K2_per_mol_of_atoms": 1.4, "density_g_per_cm3": 9.78, "volume_Å3_per_atom": 16.65, "magnetic_order": "ferromagnetic", "kind_of_order_is_decided_in_this_method": true, "net_moment_μB_per_formula_unit": 0.4, "formation_energy_with_spin_orbit_eV_per_atom": -0.22, "band_gap_with_spin_orbit_eV": 0.0, "states_at_fermi_level_with_spin_orbit_per_eV_per_atom": 0.62, "dimensions_of_bonding": 3, "is_polar": false, "nearest_neighbours_Å": {"Hf–Co": 2.79, "Hf–Cu": 2.79, "Zr–Co": 2.79}, "neighbours": {"Hf": "4 Co at 2.79 Å, 4 Cu at 2.79 Å and 6 Zr at 3.22 Å", "Zr": "4 Co at 2.79 Å, 4 Cu at 2.79 Å and 6 Hf at 3.22 Å", "Co": "4 Hf at 2.79 Å, 4 Zr at 2.79 Å and 6 Cu at 3.22 Å", "Cu": "4 Hf at 2.79 Å, 4 Zr at 2.79 Å and 6 Co at 3.22 Å"}, "lowest_mixture_of_other_formulas": [{"formula": "HfCo", "space_group": "Pm-3m", "share_of_atoms": 0.5, "formation_energy_eV_per_atom": -0.412, "structure_is_from": "the Materials Project"}, {"formula": "Zr7Cu10", "space_group": "Cmce", "share_of_atoms": 0.327, "formation_energy_eV_per_atom": -0.183, "structure_is_from": "the Materials Project"}, {"formula": "Zr2Cu", "space_group": "I4/mmm", "share_of_atoms": 0.173, "formation_energy_eV_per_atom": -0.128, "structure_is_from": "the Materials Project"}], "energy_above_that_mixture_meV_per_atom": 72}, "structure": {"cell": {"a": 6.435}, "sites": [["Hf", "4a", 0, 0, 0], ["Zr", "4b", 0.5, 0.5, 0.5], ["Co", "4c", 0.25, 0.25, 0.25], ["Cu", "4d", 0.75, 0.75, 0.75]], "relaxed_in": "r²SCAN", "before_relaxation": {"source": "a calculated one from the Alexandria database", "space_group": "F-43m", "cell": {"a": 6.419}, "sites": [["Hf", "4a", 0, 0, 0], ["Zr", "4b", 0.5, 0.5, 0.5], ["Co", "4c", 0.25, 0.25, 0.25], ["Cu", "4d", 0.75, 0.75, 0.75]]}}, "notes_on_the_results": {"notes": ["The formation energy is relative to hcp Hf, ω-Zr (lower in r²SCAN than its usual form), ferromagnetic fcc Co (lower in r²SCAN than its usual form) and fcc Cu."]}, "run_times": {"relaxation_and_ground_state": ["The learned potential PET-OMat, first guess at the structure, which DFT may not use (4 atoms): 10 s on 4 vCPUs (AMD EPYC).", "r²SCAN single point, 7 runs: from 8 s (4 atoms, 9×9×9 k-mesh, light settings) to 41 s (8 atoms, 432 k-points, spin-polarised, light settings) on 4 vCPUs (Intel Xeon), summing to 2.3 min.", "r²SCAN single point, 3 runs (spin-polarised): from 30 s (8 atoms, 864 k-points) to 42 s (16 atoms, 256 k-points, light settings) on 16 vCPUs (Intel Xeon), summing to 1.8 min.", "r²SCAN relaxation (4 atoms, 8×8×8 k-mesh, spin-polarised, 5 steps): 25 s on 4 vCPUs (Intel Xeon).", "r²SCAN relaxation, 2 runs (spin-polarised): 17 s (8 atoms, 256 k-points, 5 steps) and 26 s (4 atoms, 15×15×15 k-mesh, 4 steps) on 16 vCPUs (Intel Xeon).", "r²SCAN single point with band energies (4 atoms, 15×15×15 k-mesh, bands at 132 k-points, spin-polarised): 63 s on 4 vCPUs (Intel Xeon).", "r²SCAN single point with density of states (4 atoms, 13×13×13 k-mesh, spin-polarised): 32 s on 4 vCPUs (Intel Xeon).", "r²SCAN+SOC single point with density of states (4 atoms, 13×13×13 k-mesh): 82 s on 16 vCPUs (Intel Xeon).", "Together these used 80 vCPU-minutes."]}}